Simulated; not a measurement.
{"formula": "MnFe2NiN", "space_group": "P4/mmm", "property": "orbital make-up of the electronic states", "method": {"name": "r²SCAN, with Löwdin's projections of the states", "program": "our DFT code", "known_error": "In our tests on 61 crystals, our DFT code and VASP agreed within 0.05 eV on a centre and 1 point on a share nine times in ten, but another choice of orbitals often changes a share by 10 to 60% of itself, and typically moves a centre by 0.1 eV, or by 0.3 for an early metal's d and 0.7 for a metal's p."}, "notes": ["Our DFT code projects the states on free atoms' orbitals, made orthogonal by Löwdin's method, and our own script averages over energy, so counts and shares are approximate.", "A shell's centre is the mean energy of the middle 80% of its filled states, over all its element's atoms, and its marks are the means around their 10% and 90% points. Its count includes its share of the bonds, so a formally empty shell has one too.", "What a shell has below the lowest energy that is counted, as in the 2s bands of N, O and F, is left out, so its count can be short.", "Energies are from the Fermi level, and states are counted down to −12 eV. A shell may have gaps between its marks, so its centre is a mean and needn't be a level. Weight in a distant band can pull a mark far out, and the centre too.", "Densities of states are of both spins, and are converged to about 5%, except beside narrow peaks and in dips. Those at the Fermi level are averaged over about 0.1 eV, so beside a steep edge they take in its tail.", "The rest of the states lies in shells that aren't named, such as most elements' outer s, or in no orbital, as between the atoms. Most metals' empty p shells aren't projected on, so their neighbours' counts and shares take in part of that weight.", "The remaining notes are on the crystal's structure and ground state.", "r²SCAN can give a metal moments that are too large, or that the real one lacks, and can choose the wrong order."], "structure": {"cell": {"a": 3.764, "c": 3.919}, "sites": [["Mn", "1a", 0, 0, 0], ["Fe", "2e", 0, 0.5, 0.5], ["Ni", "1c", 0.5, 0.5, 0], ["N", "1b", 0, 0, 0.5]], "relaxed_in": "r²SCAN", "starting_structure": "a calculated one from the Alexandria database"}, "values": {"filled_shells": {"Mn 3d": {"electrons_per_atom": 5.6, "centre_eV": -2.78, "lower_mark_eV": -5.4, "upper_mark_eV": -1.1}, "Fe 3d": {"electrons_per_atom": 6.6, "centre_eV": -3.19, "lower_mark_eV": -5.9, "upper_mark_eV": -0.9}, "Ni 3d": {"electrons_per_atom": 8.8, "centre_eV": -2.0, "lower_mark_eV": -3.5, "upper_mark_eV": -0.8}, "N 2p": {"electrons_per_atom": 4.4, "centre_eV": -6.75, "lower_mark_eV": -8.4, "upper_mark_eV": -2.7}}, "states_at_the_fermi_level_per_eV_per_atom": 0.59, "mean_states_per_eV_per_atom_in_ranges_from_the_fermi_level": {"−1.5 to 0 eV": 0.76, "−0.3 to 0 eV": 0.67, "0 to 0.3 eV": 0.63, "0 to 1.5 eV": 0.72}, "shares_at_the_fermi_level_percent": {"Fe 3d": 60, "Ni 3d": 18, "Mn 3d": 11, "N 2p": 4, "the rest": 7}, "states_at_the_fermi_level_per_eV_per_atom_of_its_element": {"Mn 3d": 0.32, "Fe 3d": 0.88, "Ni 3d": 0.55, "N 2p": 0.12}}, "ground_state": {"method": "r²SCAN", "program": "our DFT code", "energy_above_hull_meV_per_atom": 134, "magnetic_order": "ferromagnetic"}, "notes_on_the_results": {"notes": ["Within 1.5 eV of the Fermi level the density of states, per eV and atom and averaged over about 0.1 eV, is highest (1.02) at the lower end of that range. Within 1.5 eV of the Fermi level it is lowest (0.43) at the upper end of that range."]}, "run_times": {"this_property": ["Our DFT code, r²SCAN single point with density of states (5 atoms, 900 k-points, 5,508-point k-mesh for the density of states, spin-polarised): 23 s on 16 vCPUs (AMD EPYC)."]}}